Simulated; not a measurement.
{"formula": "Y3CuGeS7", "space_group": "P6_3", "property": "electronic permittivity and Born charges", "method": {"name": "HSE06 perturbation theory, with the ions held, on the structure from r²SCAN", "program": "dft", "known_error": "In our tests of HSE06 on 19 crystals without moments, the electronic permittivity was typically 2% from the measured one, and at worst 35% too low."}, "notes": ["Those differ slightly, which adds to the error of any difference between the runs, and can by itself fail a check.", "The indices and the reflectance, at normal incidence, hold well below the gap and above the vibrations, and the polarisability is by Clausius and Mossotti's relation. A single permittivity is a mean over directions, and the single index and the reflectance follow from the mean electronic permittivity. The principal indices are listed lowest first, and the birefringence is their spread.", "Tensors have x along a and y in the plane of a and b, and a Born tensor is that of the atom at its site's listed position, with a row for each direction of the field. An element's sites are numbered in the structure's order.", "The structure's stability wasn't tested in HSE06.", "The remaining notes are on the crystal's structure and ground state.", "r²SCAN puts Cu's and Ag's filled d levels too high, so such a compound's gap is typically 0.6 to 1.1 eV too narrow, and can close."], "caution": "Some of these results are doubtful; see the notes after them.", "values": {"electronic_permittivity": 6.62, "refractive_index": 2.57, "principal_refractive_indices": [2.555, 2.583, 2.583], "birefringence": 0.028, "reflectance_below_the_gap": 0.194, "electronic_polarisability_Å3_per_formula_unit": 38.2, "electronic_permittivity_tensor": [[6.67, 0, 0], [0, 6.67, 0], [0, 0, 6.53]], "born_charges_e": [{"site": "Y", "mean": 3.98, "tensor": [[3.42, -0.14, 0.31], [-0.02, 4.78, 0.46], [0.18, -0.04, 3.75]]}, {"site": "Cu", "mean": 0.32, "tensor": [[0.26, -0.03, 0], [0.03, 0.26, 0], [0, 0, 0.43]]}, {"site": "Ge", "mean": 2.93, "tensor": [[2.77, 0.17, 0], [-0.17, 2.77, 0], [0, 0, 3.26]]}, {"site": "S1", "mean": -2.1, "tensor": [[-1.93, -0.06, 0], [0.06, -1.93, 0], [0, 0, -2.46]]}, {"site": "S2", "mean": -2.09, "tensor": [[-2.41, 0.13, 0.12], [0.21, -2.11, -0.14], [0.27, -0.1, -1.74]]}, {"site": "S3", "mean": -2.28, "tensor": [[-2.78, -0.08, 0.1], [-0.22, -1.64, -0.21], [0.03, -0.18, -2.42]]}]}, "structure": {"cell": {"a": 9.844, "c": 5.855}, "sites": [["Y", "6c", 0.1359, 0.3582, 0], ["Cu", "2a", 0, 0, 0.0673], ["Ge", "2b", "1/3", "2/3", 0.4185], ["S", "2b", "1/3", "2/3", 0.7929], ["S", "6c", 0.0987, 0.577, 0.2593], ["S", "6c", 0.1013, 0.2581, 0.5462]], "relaxed_in": "r²SCAN", "starting_structure": "a calculated one from the Materials Project"}, "ground_state": {"method": "r²SCAN", "program": "dft", "energy_above_hull_meV_per_atom": 0, "magnetic_order": "none"}, "notes_on_the_results": {"notes": ["The field's k-mesh was a little too coarse. So HSE06's response is corrected by two thirds of the change that r²SCAN shows from that mesh to a converged one, since HSE06's electronic permittivity changed by about that share in our tests. Uncorrected, the mean electronic permittivity is 6.51."]}, "run_times": {"this_property": ["HSE06 single point (24 atoms, 12 k-points): 32 s on 16 vCPUs (AMD EPYC).", "HSE06 DFPT permittivity and Born charges with their ground state (24 atoms, 12 k-points): 11 min on 32 vCPUs (AMD EPYC).", "r²SCAN DFPT permittivity and Born charges with their ground state (24 atoms, 12 k-points): 92 s on 16 vCPUs (AMD EPYC).", "r²SCAN DFPT permittivity and Born charges with their ground state (24 atoms, 45 k-points, further k-points of its own for the field's response): 34 s on 16 vCPUs (AMD EPYC).", "Together these used 6.7 vCPU-hours."]}}